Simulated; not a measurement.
{"formula": "ZrVGe", "space_group": "I4/mmm", "property": "phonon spectrum", "method": {"name": "harmonic phonons by finite displacements in r²SCAN", "program": "The DFT code for the forces and phonopy 4.13 for the interpolation, with our own scripts for the force constants and sums", "known_error": "In our tests on crystals that r²SCAN makes magnetic metals, the highest optical frequency at Γ, without any longitudinal shift, was typically 4% from the measured one and at worst 19% (12 crystals), but it gave a stable ferromagnet (hcp Co) a large imaginary mode in two programs."}, "notes": ["The force constants are from frozen waves at 10 distinct wavevectors, on a superlattice that is at least 10 Å across.", "The electrons are smeared by 0.15 eV, which weakens any anomaly that comes from the Fermi surface.", "The sums over the modes are given whether or not the crystal survives to each temperature, and leave out anharmonicity, thermal expansion, the electrons' part and the spins' part.", "The k-points can move a metal's low modes far: in our tests a denser mesh raised one by half in one metal, and made a large imaginary one real in another.", "The spectrum is that of this magnetic state, and weak moments that the real metal lacks could hide an instability.", "An instability that the Fermi surface causes between the calculated wavevectors could be missed, as could a weak one to a uniform strain.", "The Debye temperature is that of a Debye spectrum with the same mean frequency, and can lie far from the usual one, which rests on the sound waves.", "The dispersion's lines are in the reciprocal axes of the conventional cell, and run from Γ up to the wave that doubles the primitive cell. A point with * is interpolated, which is least sure for the lowest branches, and can make a real mode imaginary.", "Wavevectors q are in the reciprocal axes of the conventional cell."], "caution": "The crystal's structure or ground state is in some doubt; see the notes after the results.", "values": {"has_imaginary_modes": false, "highest_frequency_cm-1": 297, "optical_frequencies_at_gamma_cm-1": [127, 127, 168, 174, 174, 205, 211, 234, 234, 250, 250, 265, 277, 287, 287], "frequencies_at_zone_boundary_cm-1": {"q = (0, 0, 1)": [72, 72, 92, 92, 130, 142, 173, 173, 174, 226, 244, 244, 247, 247, 274, 277, 284, 284], "q = (1/2, 1/2, 0)": [100, 123, 127, 130, 135, 147, 159, 187, 197, 212, 222, 231, 235, 255, 257, 287, 287, 297], "q = (1/2, 0, 1/2)": [121, 133, 155, 169, 179, 180, 180, 187, 192, 198, 207, 214, 216, 233, 262, 279, 283, 284]}, "dispersion_cm-1": {"(ζ, 0, 0)": {"ζ = 0": [0, 0, 0, 127, 127, 168, 174, 174, 205, 211, 234, 234, 250, 250, 265, 277, 287, 287], "ζ = 1/4*": [82, 96, 106, 143, 152, 153, 175, 182, 196, 212, 222, 234, 236, 241, 274, 278, 280, 282], "ζ = 1/2": [122, 133, 151, 171, 178, 179, 182, 185, 193, 198, 207, 212, 218, 232, 262, 279, 282, 285], "ζ = 3/4*": [86, 110, 117, 129, 155, 173, 173, 179, 181, 209, 229, 229, 235, 242, 277, 280, 281, 283], "ζ = 1": [72, 72, 92, 92, 130, 142, 173, 173, 174, 226, 244, 244, 247, 247, 274, 277, 284, 284]}, "(ζ, ζ, 0)": {"ζ = 0": [0, 0, 0, 127, 127, 168, 174, 174, 205, 211, 234, 234, 250, 250, 265, 277, 287, 287], "ζ = 1/8*": [35, 60, 96, 128, 147, 165, 167, 175, 205, 210, 231, 234, 238, 248, 273, 278, 281, 284], "ζ = 1/4": [70, 112, 129, 152, 155, 160, 176, 183, 200, 207, 220, 221, 229, 244, 267, 279, 284, 287], "ζ = 3/8*": [100, 128, 132, 139, 145, 154, 158, 191, 197, 205, 215, 237, 238, 241, 257, 283, 287, 294], "ζ = 1/2": [100, 123, 127, 130, 135, 147, 159, 187, 197, 212, 222, 231, 235, 255, 257, 287, 287, 297]}, "(0, 0, ζ)": {"ζ = 0": [0, 0, 0, 127, 127, 168, 174, 174, 205, 211, 234, 234, 250, 250, 265, 277, 287, 287], "ζ = 1/4*": [21, 21, 38, 124, 124, 169, 174, 174, 196, 216, 235, 235, 250, 250, 267, 277, 286, 286], "ζ = 1/2": [42, 42, 73, 114, 114, 170, 174, 174, 183, 222, 238, 238, 250, 250, 272, 277, 286, 286], "ζ = 3/4*": [61, 61, 102, 102, 106, 161, 173, 173, 174, 225, 242, 242, 248, 248, 274, 277, 285, 285], "ζ = 1": [72, 72, 92, 92, 130, 142, 173, 173, 174, 226, 244, 244, 247, 247, 274, 277, 284, 284]}}, "density_of_states": {"bin_width_cm-1": 20, "percent_of_modes": [0, 0, 1, 1, 2, 5, 9, 9, 11, 10, 12, 12, 7, 6, 14]}, "mean_frequency_cm-1": 199, "mean_frequency_by_element_cm-1": {"Zr": 178, "V": 220, "Ge": 200}, "debye_temperature_of_the_mean_frequency_K": 382, "widest_gap_cm-1": 0, "zero_point_energy_meV_per_atom": 37.1, "vibrational_free_energy_meV_per_atom": {"50 K": 37, "100 K": 35, "200 K": 21, "298 K": -4, "600 K": -121, "1000 K": -336}, "vibrational_entropy_J_per_K_mol_atoms": {"50 K": 1.4, "100 K": 7.3, "200 K": 19.5, "298 K": 28.3, "600 K": 45.0, "1000 K": 57.5}, "isochoric_heat_capacity_J_per_K_mol_atoms": {"50 K": 4.1, "100 K": 13.3, "200 K": 20.9, "298 K": 23.0, "600 K": 24.4, "1000 K": 24.8}, "isochoric_specific_heat_at_298_K_J_per_g_K": 0.321, "mean_on_site_force_constant_N_per_m": {"Zr": 184, "V": 157, "Ge": 186}, "rms_displacement_along_one_axis_at_298_K_Å": {"Zr": 0.062, "V": 0.071, "Ge": 0.064}, "rms_displacement_along_one_axis_at_0_K_Å": {"Zr": 0.034, "V": 0.041, "Ge": 0.036}, "rms_displacement_by_axis_at_298_K_Å": {"Zr": {"c": 0.061, "perpendicular to c": 0.062}, "V": {"c": 0.058, "perpendicular to c": 0.076}, "Ge": {"c": 0.064, "perpendicular to c": 0.064}}}, "structure": {"cell": {"a": 3.759, "c": 14.547}, "sites": [["Zr", "4e", 0, 0, 0.1763], ["V", "4c", 0, 0.5, 0], ["Ge", "4e", 0, 0, 0.3721]], "relaxed_in": "r²SCAN", "starting_structure": "a calculated one from the Materials Project"}, "ground_state": {"method": "r²SCAN", "program": "dft", "energy_above_hull_meV_per_atom": 0, "magnetic_order": "antiferromagnetic"}, "notes_on_the_results": {"notes": ["The zone's boundary is listed only where a wave doubles the cell. The softest mode there has 36% of its kinetic energy on Ge, 33% on V and 30% on Zr, and moves the atoms mostly perpendicular to c. V moves furthest.", "The spectrum has no gap wider than 6 cm⁻¹.", "The forces are those of its calculated antiferromagnetic order at 0 K.", "The remaining notes are on the crystal's structure and ground state.", "Only some starts reach its moments, and DFT often gives such a metal moments that the real one lacks, so this one's may not be real."]}, "run_times": {"this_property": ["r²SCAN single point, 40 runs (spin-polarised): from 25 s (12 atoms, 512 k-points) to 20 min (48 atoms, 128 k-points) on 16 vCPUs, summing to 4.1 h.", "phonopy, phonon spectrum and thermal properties from given force constants (6 atoms): 1 s on 4 vCPUs (Intel Xeon).", "phonopy, phonon density of states from given force constants (6 atoms): 1 s on 4 vCPUs (Intel Xeon).", "phonopy, phonon dispersion from given force constants (6 atoms): 3 s on 4 vCPUs (Intel Xeon).", "Together these used 66 vCPU-hours."]}}